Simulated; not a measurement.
{"material": "amorphous SiO₂/largely crystalline HfO₂ with an oxide layer of 75% Ba and 25% Dy", "family": "dipole layers between amorphous silica and largely crystalline hafnia", "design": {"dopant": "Ba", "codopant": "Dy", "share": 25}, "added_cations_1e14_per_cm2": {"Ba": 5.44, "Dy": 1.81}, "method": "Learned potentials made this structure. NEP89 quenched the two films, and PET-MAD relaxed them, and then, with every mass set to 25 u, melted the middle of the stack at 5000 K, held it at 3200 K for 4.5 ps, cooled it to 1400 K in 9 ps and then to 100 K, and relaxed it. r²SCAN in our DFT code at 500 eV (PAW, Γ point, dipole correction) then relaxed it for up to 12 steps, towards 0.12 eV/Å. Atoms tagged 0 stayed where the potentials put them, and those tagged 2 moved as one body. The undoped stacks' and crystalline oxides' values were calculated beforehand in our DFT code, with the same PAW files. A threshold shift is the vacuum step of a blank, which is the same stack with a layer of HfO₂, less this stack's. The learned potential is poor for open 4f shells, so it melted Y in place of Dy, and only the DFT relaxation tells the two apart. There Dy is trivalent, with its 4f electrons held in the core, so their levels are left out of the gap.", "check_against_measurements": {"summary": "This method missed its check against measured shifts twice. At first, against the stack with no layer, only three of La, Al, Y, Mg and Sc had the right sign, where four were asked. The blank was brought in after that, and Ti, Ta, Sr and three lanthanides were tried, the last with Y standing in for them in the melt. Differences between layers were then 0.32 V off (root mean square), where 0.25 was allowed and predicting no change gives 0.44. Against the blank, ten of the 11 shifts were too negative, and two of the three measured as positive weren't reproduced. The most negative shift was about twice the largest reported for it, and for the four new elements with negative measured shifts, differences were no better than predicting none. So the check supports a large change's direction, and not its size. Most measured doses are unknown, and two values are inferred from abstracts. The other elements, and the gap, thickness and energy, are unchecked.", "properties": {"threshold shift": {"bar": "missed, with differences between layers 0.32 V off, where 0.25 was allowed and predicting no change gives 0.44, and two of three measured positive shifts not reproduced", "least_change_taken_as_resolved": "0.75 V"}}}, "limits": "There is no silicon channel, gate metal or fixed charge, and the layer was put at the interface by hand. The potentials have no explicit long-range electrostatics. PET-MAD's energies favour large dipoles more than r²SCAN's do, so it probably exaggerates differences between layers. The slab's free faces can set its gap. The melt's height is fixed by an assumed volume for each oxide, which the added thickness mostly repeats.", "caution": "Some of these results are doubtful; see the notes after them.", "zero_of_the_shifts": "The blank only adds HfO₂ to HfO₂, which should shift nothing, yet its vacuum step lies 0.26 ± 0.05 V from that of the stack with no layer, for an unknown cause. So the zero of these shifts is unsure by about that much, and those from the blank were mostly more negative than the measured ones.", "cells": 128, "threshold_shift_V": {"mean": -1.202, "standard_error": 0.08}, "added_thickness_angstrom": {"mean": 2.964, "standard_error": 0.022}, "slab_gap_r2SCAN_plus_HSE06_opening_eV": {"mean": 4.629, "standard_error": 0.05}, "energy_per_cation_from_crystalline_oxide_eV": {"mean": -1.113, "standard_error": 0.028}, "single_cells_shifts_V": [-2.64, -2.25, -2.28, -1.6, -0.58, -0.3, 1.12, -3.09, -0.47, -0.73, -1.81, -0.16, -1.13, -2.55, -0.15, -0.94, -0.89, -1.0, -0.86, -1.35, -2.38, -1.56, 0.11, -1.56, -0.16, -0.69, -1.6, -0.58, -1.76, -2.19, -0.56, -1.36, -2.37, -0.78, -2.15, -1.15, -1.3, -1.83, -1.56, -1.25, -0.9, -1.17, -1.91, -1.46, 0.14, -0.69, -1.2, 0.85, 0.43, -0.58, -1.13, -1.73, -1.99, -1.16, -1.83, -0.56, -2.39, -2.04, -2.4, -2.9, -2.5, -0.42, -1.11, -0.9, -0.57, -2.62, -1.35, -1.31, -0.26, 0.04, -1.2, -0.69, 1.46, -0.57, -2.6, -3.65, -0.69, -0.96, -1.03, -2.95, -2.37, -0.61, -0.41, -2.5, -0.36, 0.13, -1.19, -2.69, -1.24, -1.22, -1.76, -0.63, 0.63, -0.86, -2.3, -1.74, -1.94, -1.45, -0.9, -2.07, -1.52, -2.29, -0.52, -0.99, -0.23, -1.84, -2.33, -0.36, -1.5, -0.46, -0.61, -1.83, -0.47, -0.53, -0.74, -0.48, -1.69, -0.82, -0.94, -1.44, -0.09, -1.69, -0.34, -0.86, -1.32, -1.99, -0.06, -1.6], "report": "Means over 128 cells, each ± its standard error. Learned potentials melted, quenched and relaxed them, and r²SCAN relaxed their middles further.\nThreshold shift from the blank: −1.20 ± 0.08 V. Single cells scatter by 0.90 V, with quartiles of −1.83, −1.16 and −0.58 V.\nThat is a dipole of −0.44 ± 0.03 D for each added cation, counted positive where the hafnia's side is positive.\nFrom the stack with no layer, the shift would be −0.94 ± 0.08 V. The check against measurements didn't settle which zero is better.\nFormal ionic charges on the same atoms, with no electronic screening, would give −1.18 ± 0.33 V from the blank.\nIn 4 of the cells, HSE06 at fixed atoms moves the shift by −0.05 ± 0.02 V. That isn't included.\nNo measured shift was compared for Ba.\nMeasured with Dy alone, in other stacks: about −0.25 V from a 1 nm cap, of which an unknown share reached the interface (Van Elshocht et al., Journal of Vacuum Science and Technology B 27, 209, 2009).\nBa: effective coordination number 5.4, with Ba–O bonds of 2.70 Å. Of its oxygens, 57% also bind Si and 50% Hf. Its depths have a standard deviation of 2.2 Å.\nDy: effective coordination number 5.3, with Dy–O bonds of 2.26 Å. Of its oxygens, 46% also bind Si and 57% Hf. Its depths have a standard deviation of 2.1 Å.\nAgainst the stack with no layer, Si–O–Si bridges change by −1.9 ± 0.2 a cell, and oxygens on just one Si by +3.8 ± 0.4. Against the blank, whose HfO₂ itself opens about two bridges, they change by +0.2 ± 0.2 and −0.3 ± 0.3.\nThickness added to the stack with no layer: +2.96 ± 0.02 Å. The melt was held 3.04 Å taller, by an assumed 41.9 Å³ for each added cation with its oxygen, so this thickness mostly repeats an input.\nGap of the whole slab: 4.63 ± 0.05 eV, against 5.09 in the blank. It is r²SCAN's mean of 3.66 eV, plus the 0.97 eV that HSE06 adds in 4 of the cells.\nIn r²SCAN the highest filled state lies 94% on O, with 25% in the two unmelted outer layers. In r²SCAN the lowest empty state lies 55% on O, 23% on Hf, 13% on Si, 7% on Ba, with 58% in the two unmelted outer layers. A state's shares are as our DFT code divides it among the atoms, and another division would give other shares.\nEnergy to take in a cation from BaO (space group 225, relaxed in r²SCAN in VASP) and Dy₂O₃ (space group 206, relaxed in r²SCAN in VASP): −1.11 ± 0.03 eV. It includes what the fast quench leaves in the glass.\nThe learned potential is poor for open 4f shells, so it melted Y in place of Dy, and only the DFT relaxation tells the two apart. There Dy is trivalent, with its 4f electrons held in the core, so their levels are left out of the gap.\nr²SCAN's root mean square force on the melted atoms was 0.28 eV/Å before it relaxed them. The largest force left in a cell has a median of 0.10 eV/Å, and is at most 1.79.", "notes_on_the_results": {"known_limit": "Where our DFT code holds a lanthanide's 4f shell in the core, it uses pslibrary's PAW files with an added f projector. That projector was set by agreement with VASP, so a repeat in VASP isn't wholly independent. "}, "run_times": ["melt and quench of 2 cells with the learned potential PET-MAD, 64 runs (161 atoms): 2,192 to 5,043 s each on 4 vCPUs (AMD EPYC, Intel Xeon).", "r²SCAN relaxation in our DFT code, 128 runs (161 atoms): 113 to 1,314 s each on 16 vCPUs (AMD EPYC, Intel Xeon).", "HSE06 single point in our DFT code, 4 runs (161 atoms): 537 to 1,134 s each on 16 vCPUs (AMD EPYC, Intel Xeon)."]}